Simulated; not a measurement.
{"formula": "SrMgB2O5", "space_group": "P2_1/c", "property": "point defect", "of": {"defect": "N on O's site", "site": ["O", "4e", 0.2849, 0.082, 0.5493]}, "method": {"name": "DD-RSH-CAM supercell at one k-point, with the atoms held where r²SCAN left them after a search in PBEsol, and corrected for its size", "program": "VASP 6.6.1, with our DFT code for the band gap and the permittivities, and pydefect 0.10.1 for the correction", "known_error": "Four deep acceptors' levels were 0.4 to 1.2 eV deeper than measured."}, "notes": ["Charges from +1 to −1 were calculated, in a supercell of 144 atoms whose images lie 12.4 Å apart. There, at one mean-value k-point, away from Γ, VASP relaxed eleven defect structures with PBEsol, and then, with r²SCAN, the best at each charge that the defect held. A relaxation stops, often at its first step in the second functional, once it is predicted to gain under 4 meV more in the first or 8 meV in the second, and that gain is counted. One that runs out of steps may have up to 50 meV left. The size correction (after Kumagai and Oba) uses a static permittivity of 6.9 to 9.0 by axis. Of three sites it is on the one that is lowest at a charge of −1, by 1.07 and 1.17 eV in PBEsol. Its other charges were started only there, and on another site its levels may differ. Of the five sites that O has, only three were calculated.", "Only the nearest neighbours are listed, so longer bonds may be left out.", "The remaining notes are on the crystal's structure and ground state.", "The gap in r²SCAN is typically 20 to 30% too narrow, by our tests."], "caution": "Some of these results are doubtful; see the notes after them.", "structure": {"cell": {"a": 6.466, "b": 5.333, "c": 12.036, "beta": 102.59}, "sites": [["Sr", "4e", 0.1852, 0.1097, 0.1905], ["Mg", "4e", 0.347, 0.5857, 0.3945], ["B", "4e", 0.183, 0.0904, 0.4325], ["B", "4e", 0.3558, 0.6334, 0.1172], ["O", "4e", 0.1281, 0.1817, 0.8845], ["O", "4e", 0.1514, 0.6226, 0.8699], ["O", "4e", 0.2849, 0.082, 0.5493], ["O", "4e", 0.3774, 0.6036, 0.2303], ["O", "4e", 0.3978, 0.6493, 0.5666]], "relaxed_in": "r²SCAN", "starting_structure": "a calculated one from the Materials Project"}, "values": {"host_band_gap_eV": 8.99, "stable_charges": [1, 0, -1], "transition_levels": [{"charges": "+1/0", "above_valence_band_eV": 2.3, "below_conduction_band_eV": 6.69}, {"charges": "0/-1", "above_valence_band_eV": 4.22, "below_conduction_band_eV": 4.77}]}, "ground_state": {"method": "r²SCAN", "program": "our DFT code", "energy_above_hull_meV_per_atom": 0, "magnetic_order": "none"}, "notes_on_the_results": {"notes": ["VASP then ran DD-RSH-CAM on three of the defect's structures and on the perfect cell, with the atoms held. Those are the states that were stable in r²SCAN or might become so, and the hybrid hasn't tested any other charge. The valence-band top is the perfect cell's highest level, moved by r²SCAN's step from its k-point to the true top, and the gap of 9.0 eV is DD-RSH-CAM's by our DFT code. DD-RSH-CAM's share of exact exchange falls from 100% at short range to 36% at long range, which is the inverse of the crystal's electronic permittivity, and is half way between at 0.3 Å.", "As the Fermi level rises through the gap, the defect's charge goes from +1 to 0, then −1. (+1/0) lies 2.30 eV above the valence-band top and 6.69 eV below the conduction-band bottom. (0/−1) lies 4.22 eV above the valence-band top and 4.77 eV below the conduction-band bottom.", "Counting from the valence-band top, the study from r²SCAN's energies, in HSE06's gap of 6.6 eV, has (+1/0) at 0.76 eV; (0/−1) at 2.52 eV. That puts (+1/0) 5.87 eV and (0/−1) 4.11 eV below HSE06's conduction-band bottom.", "At a charge of −1, it has 2 B at 1.43 Å, where O had 2 B at 1.42 Å, and lies 0.3 Å off the site. At a charge of 0, with one unpaired electron and 75% of the atoms' spin on one N, it has 2 B at 1.47 Å, where O had 2 B at 1.42 Å, and lies 0.3 Å off the site. At a charge of +1, it has 2 B at 1.40 to 1.48 Å and 1 O at 1.67 Å, where O had 2 B at 1.42 Å, and lies 0.8 Å off the site.", "At a charge of +1, DD-RSH-CAM leaves a force of 1.5 eV/Å, net of any in the perfect cell, on an atom, so that state might gain up to some tenths of an eV by relaxing.", "In the study in r²SCAN, the last hole at a charge of +1 is bound hardly more deeply, if at all, than one that traps itself in the perfect crystal, which gains 1.12 eV with its self-interaction avoided. So it may belong or pass to the host, and that charge may not be stable. In our tests on nine oxides of Zn, Cd or main-group metals, DD-RSH-CAM's gap was always wider than the measured one, by 0.7 eV on average. So this gap may be too wide, and levels may lie nearer one edge or both than is given."]}, "run_times": {"this_property": ["Our DFT code, r²SCAN DFPT permittivity and Born charges with their ground state (36 atoms, 24 k-points, further k-points of its own for the field's response): 32 s on 16 vCPUs (AMD EPYC).", "Our DFT code, RPA@r²SCAN dielectric matrix at one q-point with its ground state (36 atoms, 2 k-points, 1,690 empty bands, 150 eV screening cutoff): 56 s on 16 vCPUs (AMD EPYC).", "Our DFT code, DD-RSH-CAM single point (36 atoms, 12 k-points): 70 s on 16 vCPUs (AMD EPYC).", "Our DFT code, DD-RSH-CAM's screened stand-in single point with band energies (36 atoms, 12 k-points, bands at 2 k-points): 2.0 min on 16 vCPUs (AMD EPYC).", "Our DFT code, r²SCAN single point (36 atoms, 24 k-points): 11 s on 4 vCPUs (AMD EPYC).", "Our DFT code, HSE06 single point with band energies (36 atoms, 12 k-points, bands at 2 k-points): 89 s on 16 vCPUs (AMD EPYC).", "Our DFT code, r²SCAN single point with band energies (36 atoms, 60 k-points, bands at 4 k-points): 10 s on 16 vCPUs (AMD EPYC).", "Our DFT code, r²SCAN DFPT Γ-point phonons, permittivity and Born charges with their ground state (36 atoms, 24 k-points, further k-points of its own for the field's response): 1.8 min on 16 vCPUs (AMD EPYC).", "pydefect, finite-size charge corrections, 12 runs: 2 to 3 s each on 4 vCPUs, summing to 30 s.", "Its runs, timed or not, include those on the perfect crystal, and the semilocal search for the defect's structures."]}}